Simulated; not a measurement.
{"formula": "BaLaCuSeS2", "space_group": "Cmcm", "property": "Seebeck coefficient against doping and temperature", "of": {"carriers": "electrons"}, "method": {"name": "Boltzmann equation at a constant relaxation time, on r²SCAN's bands with spin–orbit coupling and without rVV10", "program": "The DFT code and BoltzTraP2 26.3.1", "known_error": "In our only tests with gaps over 1 eV in r²SCAN, on three oxides and TiCoSb, whose gaps reach 2.2 eV, it fell short of all 14 measured coefficients, typically by a third. Our checks add no k-points between the lines that a note describes, so a value can occasionally be off by several times what they show, above all where many bands cross near an edge, as in a supercell."}, "notes": ["Each mass is that of one parabolic band with as many electrons and the same conductivity or Seebeck coefficient.", "The values without an axis are for grains of all orientations side by side.", "While one sign of carrier conducts, the coefficient depends on how the relaxation time changes with energy, and not on its length. The second set of values has scattering in proportion to the density of states, which in doped crystals missed measurements by more, nearly always falling short, and sometimes had the wrong sign.", "The highest power factor is sought among the dopings of 10¹⁷ to 10²¹ per cm³ that give the coefficient the carriers' own sign, and leave the Fermi level within 0.5 eV of the gap.", "Doping only moves the Fermi level in the static crystal's bands, which is crude at 10²¹ per cm³. Phonon drag and polarons are left out, and whether the crystal can be so doped or so heated isn't calculated.", "The remaining notes are on the crystal's structure and ground state.", "r²SCAN+rVV10 puts Cu's and Ag's filled d levels too high, so such a compound's gap is typically 0.6 to 1.1 eV too narrow, and can close."], "structure": {"cell": {"a": 4.173, "b": 13.638, "c": 11.053}, "sites": [["Ba", "4c", 0, 0.2444, 0.25], ["La", "4a", 0, 0, 0], ["Cu", "4c", 0, 0.5321, 0.25], ["Se", "4c", 0, 0.9252, 0.25], ["S", "8f", 0, 0.3683, 0.5791]], "relaxed_in": "r²SCAN+rVV10", "starting_structure": "a calculated one from the Open Quantum Materials Database"}, "values": {"net_doping_per_cm3": [1e+18, 1e+19, 1e+20, 1e+21], "seebeck_coefficient_microvolt_per_K": {"300 K": [-460, -265, -99, -23], "600 K": [-548, -351, -166, -45], "900 K": [-600, -402, -211, -64]}, "seebeck_coefficient_with_scattering_by_density_of_states_microvolt_per_K": {"300 K": [-418, -225, -71, -6], "600 K": [-504, -308, -127, -16], "900 K": [-553, -355, -167, -29]}, "seebeck_coefficient_by_axis_microvolt_per_K": {"a": {"300 K": [-459, -264, -98, -25], "600 K": [-548, -351, -166, -49], "900 K": [-601, -403, -213, -72]}, "b": {"300 K": [-465, -270, -102, -15], "600 K": [-552, -355, -168, -29], "900 K": [-600, -402, -209, -41]}, "c": {"300 K": [-458, -263, -97, null], "600 K": [-545, -348, -163, null], "900 K": [-597, -400, -209, null]}}, "conductivity_over_relaxation_time_1e18_per_ohm_m_s": {"300 K": [0.04, 0.4, 4.0, 35], "600 K": [0.04, 0.4, 3.9, 34], "900 K": [0.039, 0.39, 3.8, 33]}, "conductivity_over_relaxation_time_by_axis_1e18_per_ohm_m_s": {"a": {"300 K": [0.066, 0.66, 6.5, 58], "600 K": [0.065, 0.65, 6.4, 57], "900 K": [0.064, 0.63, 6.3, 57]}, "b": {"300 K": [0.027, 0.27, 2.8, 23], "600 K": [0.027, 0.27, 2.7, 22], "900 K": [0.027, 0.27, 2.7, 20]}, "c": {"300 K": [0.028, 0.28, 2.7, null], "600 K": [0.027, 0.27, 2.6, null], "900 K": [0.026, 0.26, 2.5, null]}}, "undoped_seebeck_coefficient_microvolt_per_K": {"900 K": -584}, "undoped_seebeck_coefficient_with_scattering_by_density_of_states_microvolt_per_K": {"900 K": -862}, "undoped_seebeck_coefficient_by_axis_microvolt_per_K": {"a": {"900 K": -553}, "b": {"900 K": -715}, "c": {"900 K": -537}}, "undoped_conductivity_over_relaxation_time_1e18_per_ohm_m_s": {"900 K": 0.00052}, "undoped_conductivity_over_relaxation_time_by_axis_1e18_per_ohm_m_s": {"a": {"900 K": 0.00086}, "b": {"900 K": 0.00033}, "c": {"900 K": 0.00035}}, "undoped_carriers_of_each_sign_per_cm3": {"900 K": 1.1e+16}, "fermi_level_above_the_conduction_band_bottom_eV": {"300 K": [-0.07, -0.01, 0.1, 0.45], "600 K": [-0.2, -0.08, 0.07, 0.44], "900 K": [-0.35, -0.17, 0.04, 0.43]}, "conductivity_mass_in_electron_masses": {"300 K": [0.7, 0.7, 0.71, 0.81], "600 K": [0.71, 0.71, 0.72, 0.83], "900 K": [0.73, 0.73, 0.74, 0.85]}, "seebeck_mass_in_electron_masses": {"300 K": [0.77, 0.77, 0.76, 0.75], "600 K": [0.76, 0.76, 0.76, 0.75], "900 K": [0.76, 0.76, 0.76, 0.73]}, "highest_power_factor_over_relaxation_time_1e10_W_per_m_K2_s": {"300 K": 4.0, "600 K": 11, "900 K": 19}, "doping_at_that_power_factor_per_cm3": {"300 K": 6e+19, "600 K": 1e+20, "900 K": 3e+20}, "seebeck_coefficient_at_that_power_factor_microvolt_per_K": {"300 K": -134, "600 K": -139, "900 K": -140}, "gap_of_these_bands_eV": 1.55}, "ground_state": {"method": "r²SCAN+rVV10", "program": "dft", "energy_above_hull_meV_per_atom": 27, "magnetic_order": "none"}, "notes_on_the_results": {"notes": ["The bands have a gap of 1.55 eV, against a gap of 1.56 eV without spin–orbit coupling. r²SCAN puts empty f bands too low and filled ones too high, so these results would be unreliable if the narrow f bands of La lay near a band edge, which this calculation doesn't tell.", "Within 0.3 eV of their bottom, the conduction bands have minima at the zone-boundary point k = (0, 1, 0) (one valley). Here k is in the reciprocal axes of the conventional cell. Valleys with a barrier of under 15 meV between them count as one. Where two bands cross, the interpolation can make the crossing look like a valley.", "The sums count the calculated bands' states within 1.2 eV of the band edges, with BoltzTraP2's limit on the Fermi function's argument (fd._FD_XMAX) set to 60. For the second set, our script finds the mean squared velocity at each energy in bins of 0.005 meV, on up to eight randomly shifted k-meshes.", "BoltzTraP2 interpolated the bands from 288 k-points that symmetry leaves distinct, and misses further points near the edges by about 1 meV. The crystal's lattice planes lie up to 11.1 Å apart, so each k-point near a band edge was put on a line of 12 across the zone, at right angles to those planes. As a check, the sums were repeated with lines of half as many, and with a Fourier series that is smoother from one line to the next, each time with other random shifts. That changes the given tables of Seebeck coefficients and conductivities by 4% or less, with a coefficient's size taken as at least 86 μV/K and at most 500. Any that it changes by over 5%, or doesn't give, is null, as is an axis's coefficient wherever its conductivity is. So is any mass or power factor that rests on one, or itself changes by over 10%, or whose best doping isn't settled.", "The undoped values hang on the gap, and the coefficient above all on the assumption that electrons and holes have the same relaxation time. At 900 K they hold only for a perfect crystal, since a real one's defects can outnumber so few carriers. At 300 and 600 K so few carriers cross the gap that they aren't given."]}, "run_times": {"this_property": ["r²SCAN single point, 2 runs (12 atoms): 15 s (40 k-points) and 26 s (144 k-points) on 4 vCPUs (AMD EPYC).", "r²SCAN single point with band energies, 2 runs (12 atoms, 40 k-points): 14 s (bands at 8 k-points) and 31 s (bands at 52 k-points) on 4 vCPUs (AMD EPYC).", "r²SCAN+SOC single point with band energies, 3 runs (12 atoms, 40 k-points): from 23 s (bands at 34 k-points) to 42 s (bands at 76 k-points) on 16 vCPUs (AMD EPYC), summing to 95 s.", "r²SCAN+SOC single point with band energies (12 atoms, 40 k-points, bands at 177 k-points): 80 s on 16 vCPUs (Intel Xeon).", "BoltzTraP2, band interpolation and Boltzmann transport, 3 runs (12 atoms, 14 bands): from 11 s (288 irreducible k-points) to 17 s (195 irreducible k-points) on 4 vCPUs (AMD EPYC), summing to 43 s.", "BoltzTraP2, band interpolation and search for valleys (12 atoms, 14 bands, 117 irreducible k-points): 2 s on 4 vCPUs (Intel Xeon).", "Together these used 55 vCPU-minutes."]}}